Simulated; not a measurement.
{"formula": "Hf5Ir3", "space_group": "P6_3/mcm", "property": "relaxed structure and formation energy", "method": {"name": "r²SCAN", "program": "our DFT code", "known_error": "On alloys and other crystals with few anions or none in our tests, it missed measured formation enthalpies by 0.05 eV per atom and volumes by 1.5% on average. Its competing phases and elements may have used any of our builds. Put on one zero, their energies agreed within 0.13 meV per atom in nine of ten, but about one magnetic run in fifty ended in another state."}, "notes": ["A learned potential took the relaxation's first steps, and DFT finished it. No distortion of lower symmetry was looked for, except any that an order of spins or orbitals brings, so the crystal may be unstable against one.", "The values with spin–orbit coupling rest on a further run, with no atom moved. All the others leave it out. In our tests on six compounds, our DFT code and VASP differed by 0.01 eV per atom on average in the coupling's effect on the formation energy.", "The hull is built from a list of measured and predicted phases of these elements, in the same method. Most of those were relaxed by a learned potential and then loosely by DFT, which in a few left the potential's cell as it was.", "In our tests the cohesive energies of 22 transition metals missed by 0.4 eV per atom on average, and a compound carries its elements' errors in proportion.", "The states at the Fermi level are averaged over about 0.1 eV.", "A label such as Hf1 counts that element's sites, in the structure's order.", "The formation energy is relative to hcp Hf and fcc Ir.", "A real form can lie above another if it is made at high pressure or temperature. DFT can also misrank two forms, as r²SCAN puts rutile above anatase, and hcp Co above bcc."], "structure": {"cell": {"a": 7.943, "c": 5.5}, "sites": [["Hf", "4d", "1/3", "2/3", 0], ["Hf", "6g", 0.241, 0, 0.25], ["Ir", "6g", 0.5999, 0, 0.25]], "relaxed_in": "r²SCAN", "before_relaxation": {"source": "a calculated one from the Materials Project", "space_group": "P6_3/mcm", "cell": {"a": 7.915, "c": 5.512}, "sites": [["Hf", "4d", "1/3", "2/3", 0], ["Hf", "6g", 0.2409, 0, 0.25], ["Ir", "6g", 0.6003, 0, 0.25]]}}, "values": {"formation_energy_eV_per_atom": -0.854, "energy_above_hull_meV_per_atom": 18, "cohesive_energy_eV_per_atom": 7.5, "band_gap_eV": 0.0, "states_at_fermi_level_per_eV_per_atom": 0.87, "unenhanced_sommerfeld_coefficient_mJ_per_K2_per_mol_of_atoms": 2.06, "density_g_per_cm3": 16.24, "volume_Å3_per_atom": 18.78, "magnetic_order": "none", "formation_energy_with_spin_orbit_eV_per_atom": -0.867, "band_gap_with_spin_orbit_eV": 0.0, "states_at_fermi_level_with_spin_orbit_per_eV_per_atom": 0.89, "dimensions_of_bonding": 3, "is_polar": false, "nearest_neighbours_Å": {"Hf–Hf": 2.75, "Hf–Ir": 2.77}, "neighbours": {"Hf1": "8 Hf (2 at 2.75 and 6 at 3.37 Å) and 6 Ir at 2.79 Å", "Hf2": "5 Ir (2 at 2.77, 1 at 2.85 and 2 at 3.03 Å) and 10 Hf (2 at 3.32, 4 at 3.35 and 4 at 3.37 Å)", "Ir": "9 Hf at 2.77 to 3.03 Å and 2 Ir at 3.18 Å"}, "lowest_mixture_of_other_formulas": [{"formula": "Hf2Ir", "space_group": "Pnma", "share_of_atoms": 0.75, "formation_energy_eV_per_atom": -0.812, "structure_is_from": "OQMD"}, {"formula": "HfIr", "space_group": "Cmcm", "share_of_atoms": 0.25, "formation_energy_eV_per_atom": -1.053, "structure_is_by_analogy": true}], "energy_above_that_mixture_meV_per_atom": 18}, "notes_on_the_results": {"notes": ["Another structure of this formula, one from the Materials Project in space group P6_122, lies 15 meV per atom below the crystal. That structure has a formation energy of −0.868 eV per atom and 18.9 Å³ per atom, and is listed with 48 atoms in its primitive cell. On its own mesh of k-points, that structure's gap is zero in r²SCAN.", "The relaxed crystal is itself among the listed phases, one from the Materials Project, and the Materials Project or the COD lists a sample in its space group.", "No lower state came from starting with parallel or opposed spins."]}, "run_times": {"relaxation_and_ground_state": ["Our DFT code, r²SCAN single point, 13 runs (16 atoms): from 18 s (175 k-points, light settings) to 57 s (175 k-points, spin-polarised, light settings) on 4 vCPUs (AMD EPYC), summing to 8.1 min.", "Our DFT code, r²SCAN single point, 6 runs (spin-polarised, light settings): from 17 s (16 atoms, 175 k-points) to 75 s (32 atoms, 126 k-points) on 16 vCPUs (AMD EPYC), summing to 3.6 min.", "Our DFT code, r²SCAN relaxation, 2 runs (16 atoms, 5 steps): 15 s (175 k-points) and 35 s (441 k-points) on 16 vCPUs (AMD EPYC).", "Our DFT code, r²SCAN single point with band energies (16 atoms, 175 k-points, bands at 96 k-points): 20 s on 16 vCPUs (AMD EPYC).", "Our DFT code, r²SCAN single point with density of states (16 atoms, 96 k-points, 768-point k-mesh for the density of states): 19 s on 16 vCPUs (AMD EPYC).", "Our DFT code, r²SCAN+SOC single point with density of states (16 atoms, 96 k-points, 768-point k-mesh for the density of states): 68 s on 16 vCPUs (AMD EPYC).", "Together these used 2.2 vCPU-hours."]}}